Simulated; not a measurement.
{"material": "amorphous MgSiO₃ on 4H-SiC", "family": "amorphous insulators on GaN and silicon carbide", "design": {"channel": "4H-SiC", "host": "Si", "guest": "Mg", "share": 0.5, "nitrogen": 0}, "what": "one periodic stack of amorphous MgSiO₃ and 4H-SiC(0001), with two interfaces", "formula": "Mg23C120H24O81Si143", "method": "Quenched from the melt with the learned potential PET-MAD, and partly relaxed in r²SCAN with the channel's inner planes held. The barriers use this stack's line-up, HSE06 edges for the channel, and dielectric-dependent PBE0 edges for the vibrating glass. The channel is two mirrored halves, whose backs are capped with hydrogen and face each other across a gap.", "check_against_measurements": {"summary": "Barriers for holes were compared with 18 photoemission values from three groups, mostly of simple oxides on GaN. A change of insulator within one group's values was 0.63 eV off, against 1.03 eV for predicting no change, but among the metal oxides alone it was hardly better than predicting no change. Barriers for electrons failed the same check (1.6 eV off, no better than no change), and oxynitrides, the interface's own dipole and the other properties are unchecked.", "properties": {"barrier for holes": {"bar": "missed, with an error in a change of 0.63 eV, where 0.5 was allowed and predicting no change gives 1.03", "least_change_taken_as_resolved": "0.65 eV"}}, "failed": {"barrier for electrons": "an error in a change of 1.63 eV, against a bar of 0.50 and 1.60 for predicting no change"}}, "caveats": ["The hybrid's gaps of these glasses can miss those of real films by about 2 eV either way. Silica's is 9.9 eV against a measured 8.9 (Afanas'ev and Stesmans, 2000), and MgO's barriers on GaN are 2.3 eV for holes and 0.1 for electrons, against a measured 1.2 and 2.8 (Supardan and colleagues, 2019)."], "caution": "Some of these results are doubtful; see the notes after them.", "against_photoemission": "This very pair wasn't compared. In the check's SiO₂ on 4H-SiC, the insulator's conduction edge over the channel's valence edge is 0.13 eV above one group's measured value, and the barrier for holes is 0.88 eV above one group's measured value. This design may miss by another amount.", "quench_ps": 13.8, "barriers_ev": {"electrons": 2.673, "holes": 2.05}, "r2scan_gap_at_one_k_point_ev": 2.764, "largest_force_left_ev_angstrom": 0.093, "structure_from_learned_potential": {"lattice_angstrom": [[9.228, 5.328, 0.0], [-9.228, 5.328, 0.0], [0.0, 0.0, 45.899]], "sites_fractional": [["Si", 0.9995, 0.5052, 0.5979], ["Si", 0.1687, 0.8356, 0.5963], ["Si", 0.0013, 0.0025, 0.5967], ["Si", 0.1639, 0.3321, 0.5957], ["Si", 0.3365, 0.6744, 0.5979], ["Si", 0.3345, 0.1689, 0.5941], ["Si", 0.5011, 0.5001, 0.5957], ["Si", 0.6764, 0.836, 0.6001], ["Si", 0.5012, 0.0018, 0.5958], ["Si", 0.6659, 0.3325, 0.5927], ["Si", 0.8247, 0.6586, 0.5978], ["Si", 0.8336, 0.1695, 0.5988], ["C", 0.1685, 0.6689, 0.5836], ["C", 0.3341, 0.0013, 0.5823], ["C", 0.1663, 0.1673, 0.5818], ["C", 0.3328, 0.503, 0.5854], ["C", 0.5054, 0.8354, 0.5845], ["C", 0.4991, 0.3343, 0.5812], ["C", 0.6662, 0.6672, 0.5832], ["C", 0.8364, 0.0042, 0.5842], ["C", 0.6672, 0.1655, 0.583], ["C", 0.8341, 0.501, 0.5823], ["C", 0.9964, 0.8302, 0.5857], ["C", 0.9997, 0.337, 0.5843], ["Si", 0.1671, 0.6668, 0.5422], ["Si", 0.3335, 1.0, 0.5415], ["Si", 0.1659, 0.1665, 0.5413], ["Si", 0.3333, 0.5012, 0.5425], ["Si", 0.5014, 0.8335, 0.5427], ["Si", 0.4997, 0.3337, 0.5409], ["Si", 0.6669, 0.6672, 0.5422], ["Si", 0.8336, 0.0008, 0.5428], ["Si", 0.6668, 0.1657, 0.5417], ["Si", 0.834, 0.5009, 0.5416], ["Si", 0.9987, 0.8323, 0.5427], ["Si", 0.9996, 0.3338, 0.5425], ["C", 0.1667, 0.5, 0.5286], ["C", 0.3333, 0.8333, 0.5286], ["C", 0.1667, 1.0, 0.5286], ["C", 0.3333, 0.3333, 0.5286], ["C", 0.5, 0.6667, 0.5286], ["C", 0.5, 0.1667, 0.5286], ["C", 0.6667, 0.5, 0.5286], ["C", 0.8333, 0.8333, 0.5286], ["C", 0.6667, 1.0, 0.5286], ["C", 0.8333, 0.3333, 0.5286], ["C", 0.0, 0.6667, 0.5286], ["C", 0.0, 0.1667, 0.5286], ["Si", 0.1667, 0.5, 0.4873], ["Si", 0.3333, 0.8333, 0.4873], ["Si", 0.1667, 1.0, 0.4873], ["Si", 0.3333, 0.3333, 0.4873], ["Si", 0.5, 0.6667, 0.4873], ["Si", 0.5, 0.1667, 0.4873], ["Si", 0.6667, 0.5, 0.4873], ["Si", 0.8333, 0.8333, 0.4873], ["Si", 0.6667, 1.0, 0.4873], ["Si", 0.8333, 0.3333, 0.4873], ["Si", 0.0, 0.6667, 0.4873], ["Si", 0.0, 0.1667, 0.4873], ["C", 0.1667, 0.6667, 0.4736], ["C", 0.3333, 0.0, 0.4736], ["C", 0.1667, 0.1667, 0.4736], ["C", 0.3333, 0.5, 0.4736], ["C", 0.5, 0.8333, 0.4736], ["C", 0.5, 0.3333, 0.4736], ["C", 0.6667, 0.6667, 0.4736], ["C", 0.8333, 0.0, 0.4736], ["C", 0.6667, 0.1667, 0.4736], ["C", 0.8333, 0.5, 0.4736], ["C", 0.0, 0.8333, 0.4736], ["C", 0.0, 0.3333, 0.4736], ["Si", 0.1667, 0.6667, 0.4325], ["Si", 0.3333, 0.0, 0.4325], ["Si", 0.1667, 0.1667, 0.4325], ["Si", 0.3333, 0.5, 0.4325], ["Si", 0.5, 0.8333, 0.4325], ["Si", 0.5, 0.3333, 0.4325], ["Si", 0.6667, 0.6667, 0.4325], ["Si", 0.8333, 0.0, 0.4325], ["Si", 0.6667, 0.1667, 0.4325], ["Si", 0.8333, 0.5, 0.4325], ["Si", 0.0, 0.8333, 0.4325], ["Si", 0.0, 0.3333, 0.4325], ["C", 1.0, 0.5, 0.4189], ["C", 0.1667, 0.8333, 0.4189], ["C", 0.0, 0.0, 0.4189], ["C", 0.1667, 0.3333, 0.4189], ["C", 0.3333, 0.6667, 0.4189], ["C", 0.3333, 0.1667, 0.4189], ["C", 0.5, 0.5, 0.4189], ["C", 0.6667, 0.8333, 0.4189], ["C", 0.5, 1.0, 0.4189], ["C", 0.6667, 0.3333, 0.4189], ["C", 0.8333, 0.6667, 0.4189], ["C", 0.8333, 0.1667, 0.4189], ["Si", 1.0, 0.5, 0.3776], ["Si", 0.1667, 0.8333, 0.3776], ["Si", 0.0, 0.0, 0.3776], ["Si", 0.1667, 0.3333, 0.3776], ["Si", 0.3333, 0.6667, 0.3776], ["Si", 0.3333, 0.1667, 0.3776], ["Si", 0.5, 0.5, 0.3776], ["Si", 0.6667, 0.8333, 0.3776], ["Si", 0.5, 1.0, 0.3776], ["Si", 0.6667, 0.3333, 0.3776], ["Si", 0.8333, 0.6667, 0.3776], ["Si", 0.8333, 0.1667, 0.3776], ["C", 0.1667, 0.6667, 0.3639], ["C", 0.3333, 0.0, 0.3639], ["C", 0.1667, 0.1667, 0.3639], ["C", 0.3333, 0.5, 0.3639], ["C", 0.5, 0.8333, 0.3639], ["C", 0.5, 0.3333, 0.3639], ["C", 0.6667, 0.6667, 0.3639], ["C", 0.8333, 0.0, 0.3639], ["C", 0.6667, 0.1667, 0.3639], ["C", 0.8333, 0.5, 0.3639], ["C", 0.0, 0.8333, 0.3639], ["C", 0.0, 0.3333, 0.3639], ["H", 0.1667, 0.6667, 0.3406], ["H", 0.3333, 0.0, 0.3406], ["H", 0.1667, 0.1667, 0.3406], ["H", 0.3333, 0.5, 0.3406], ["H", 0.5, 0.8333, 0.3406], ["H", 0.5, 0.3333, 0.3406], ["H", 0.6667, 0.6667, 0.3406], ["H", 0.8333, 0.0, 0.3406], ["H", 0.6667, 0.1667, 0.3406], ["H", 0.8333, 0.5, 0.3406], ["H", 0.0, 0.8333, 0.3406], ["H", 0.0, 0.3333, 0.3406], ["Si", 0.9948, 0.5026, 0.001], ["Si", 0.1698, 0.8414, 0.999], ["Si", 0.9963, 0.0038, 0.9992], ["Si", 0.1673, 0.3471, 0.9971], ["Si", 0.3301, 0.6692, 0.9991], ["Si", 0.3367, 0.1729, 0.0008], ["Si", 0.5009, 0.504, 0.9996], ["Si", 0.6663, 0.8354, 0.0014], ["Si", 0.5003, 0.0034, 0.0009], ["Si", 0.6682, 0.3415, 0.9993], ["Si", 0.8328, 0.6694, 0.9999], ["Si", 0.8326, 0.1674, 0.0001], ["C", 0.1644, 0.6713, 0.0128], ["C", 0.3337, 0.0044, 0.0143], ["C", 0.1668, 0.1739, 0.0106], ["C", 0.3332, 0.505, 0.0132], ["C", 0.4979, 0.8352, 0.0131], ["C", 0.5014, 0.3365, 0.0138], ["C", 0.6677, 0.67, 0.0138], ["C", 0.8331, 0.003, 0.015], ["C", 0.6675, 0.1723, 0.0124], ["C", 0.8307, 0.5034, 0.0148], ["C", 0.0013, 0.8384, 0.0121], ["C", 0.9986, 0.3362, 0.0129], ["Si", 0.1663, 0.6677, 0.0546], ["Si", 0.3332, 0.0005, 0.0553], ["Si", 0.1666, 0.1685, 0.054], ["Si", 0.333, 0.5007, 0.0544], ["Si", 0.4993, 0.8331, 0.0548], ["Si", 0.5006, 0.3338, 0.055], ["Si", 0.6669, 0.667, 0.0549], ["Si", 0.8335, 0.0005, 0.0554], ["Si", 0.667, 0.168, 0.0546], ["Si", 0.8324, 0.5003, 0.0554], ["Si", 0.0002, 0.8341, 0.0544], ["Si", 0.0001, 0.3337, 0.0546], ["C", 0.1667, 0.5, 0.0685], ["C", 0.3333, 0.8333, 0.0685], ["C", 0.1667, 1.0, 0.0685], ["C", 0.3333, 0.3333, 0.0685], ["C", 0.5, 0.6667, 0.0685], ["C", 0.5, 0.1667, 0.0685], ["C", 0.6667, 0.5, 0.0685], ["C", 0.8333, 0.8333, 0.0685], ["C", 0.6667, 1.0, 0.0685], ["C", 0.8333, 0.3333, 0.0685], ["C", 0.0, 0.6667, 0.0685], ["C", 0.0, 0.1667, 0.0685], ["Si", 0.1667, 0.5, 0.1097], ["Si", 0.3333, 0.8333, 0.1097], ["Si", 0.1667, 1.0, 0.1097], ["Si", 0.3333, 0.3333, 0.1097], ["Si", 0.5, 0.6667, 0.1097], ["Si", 0.5, 0.1667, 0.1097], ["Si", 0.6667, 0.5, 0.1097], ["Si", 0.8333, 0.8333, 0.1097], ["Si", 0.6667, 1.0, 0.1097], ["Si", 0.8333, 0.3333, 0.1097], ["Si", 0.0, 0.6667, 0.1097], ["Si", 0.0, 0.1667, 0.1097], ["C", 0.1667, 0.6667, 0.1235], ["C", 0.3333, 0.0, 0.1235], ["C", 0.1667, 0.1667, 0.1235], ["C", 0.3333, 0.5, 0.1235], ["C", 0.5, 0.8333, 0.1235], ["C", 0.5, 0.3333, 0.1235], ["C", 0.6667, 0.6667, 0.1235], ["C", 0.8333, 0.0, 0.1235], ["C", 0.6667, 0.1667, 0.1235], ["C", 0.8333, 0.5, 0.1235], ["C", 0.0, 0.8333, 0.1235], ["C", 0.0, 0.3333, 0.1235], ["Si", 0.1667, 0.6667, 0.1646], ["Si", 0.3333, 0.0, 0.1646], ["Si", 0.1667, 0.1667, 0.1646], ["Si", 0.3333, 0.5, 0.1646], ["Si", 0.5, 0.8333, 0.1646], ["Si", 0.5, 0.3333, 0.1646], ["Si", 0.6667, 0.6667, 0.1646], ["Si", 0.8333, 0.0, 0.1646], ["Si", 0.6667, 0.1667, 0.1646], ["Si", 0.8333, 0.5, 0.1646], ["Si", 0.0, 0.8333, 0.1646], ["Si", 0.0, 0.3333, 0.1646], ["C", 1.0, 0.5, 0.1782], ["C", 0.1667, 0.8333, 0.1782], ["C", 0.0, 0.0, 0.1782], ["C", 0.1667, 0.3333, 0.1782], ["C", 0.3333, 0.6667, 0.1782], ["C", 0.3333, 0.1667, 0.1782], ["C", 0.5, 0.5, 0.1782], ["C", 0.6667, 0.8333, 0.1782], ["C", 0.5, 1.0, 0.1782], ["C", 0.6667, 0.3333, 0.1782], ["C", 0.8333, 0.6667, 0.1782], ["C", 0.8333, 0.1667, 0.1782], ["Si", 1.0, 0.5, 0.2194], ["Si", 0.1667, 0.8333, 0.2194], ["Si", 0.0, 0.0, 0.2194], ["Si", 0.1667, 0.3333, 0.2194], ["Si", 0.3333, 0.6667, 0.2194], ["Si", 0.3333, 0.1667, 0.2194], ["Si", 0.5, 0.5, 0.2194], ["Si", 0.6667, 0.8333, 0.2194], ["Si", 0.5, 1.0, 0.2194], ["Si", 0.6667, 0.3333, 0.2194], ["Si", 0.8333, 0.6667, 0.2194], ["Si", 0.8333, 0.1667, 0.2194], ["C", 0.1667, 0.6667, 0.2332], ["C", 0.3333, 0.0, 0.2332], ["C", 0.1667, 0.1667, 0.2332], ["C", 0.3333, 0.5, 0.2332], ["C", 0.5, 0.8333, 0.2332], ["C", 0.5, 0.3333, 0.2332], ["C", 0.6667, 0.6667, 0.2332], ["C", 0.8333, 0.0, 0.2332], ["C", 0.6667, 0.1667, 0.2332], ["C", 0.8333, 0.5, 0.2332], ["C", 0.0, 0.8333, 0.2332], ["C", 0.0, 0.3333, 0.2332], ["H", 0.1667, 0.6667, 0.2565], ["H", 0.3333, 0.0, 0.2565], ["H", 0.1667, 0.1667, 0.2565], ["H", 0.3333, 0.5, 0.2565], ["H", 0.5, 0.8333, 0.2565], ["H", 0.5, 0.3333, 0.2565], ["H", 0.6667, 0.6667, 0.2565], ["H", 0.8333, 0.0, 0.2565], ["H", 0.6667, 0.1667, 0.2565], ["H", 0.8333, 0.5, 0.2565], ["H", 0.0, 0.8333, 0.2565], ["H", 0.0, 0.3333, 0.2565], ["Si", 0.4226, 0.993, 0.8876], ["O", 0.6033, 0.057, 0.7933], ["O", 0.0067, 0.9358, 0.6949], ["O", 0.3843, 0.0567, 0.9175], ["O", 0.3101, 0.6634, 0.9637], ["O", 0.3223, 0.9048, 0.8041], ["Si", 0.8516, 0.9542, 0.7726], ["Mg", 0.1116, 0.8317, 0.7038], ["O", 0.164, 0.3793, 0.9619], ["Mg", 0.7656, 0.5224, 0.7068], ["Mg", 0.9911, 0.2825, 0.6641], ["O", 0.8673, 0.2802, 0.8061], ["O", 0.656, 0.4605, 0.8395], ["Si", 0.6594, 0.4317, 0.7623], ["O", 0.4242, 0.0966, 0.8617], ["O", 0.4207, 0.4839, 0.6933], ["O", 0.5837, 0.3776, 0.7317], ["Mg", 0.5401, 0.8321, 0.7417], ["Mg", 0.7813, 0.125, 0.7196], ["O", 0.8255, 0.1414, 0.9643], ["Si", 0.4404, 0.5274, 0.8932], ["O", 0.6194, 0.3963, 0.6762], ["Mg", 0.4324, 0.5725, 0.7771], ["Si", 0.4762, 0.8958, 0.804], ["Mg", 0.5104, 0.3045, 0.8644], ["Si", 0.9957, 0.3814, 0.8291], ["O", 0.0556, 0.2753, 0.8399], ["Si", 0.9962, 0.5198, 0.6696], ["O", 0.0929, 0.0008, 0.8399], ["O", 0.1311, 0.5469, 0.9166], ["O", 0.0311, 0.0232, 0.6329], ["Mg", 0.3402, 0.5977, 0.6755], ["O", 0.3905, 0.3081, 0.8293], ["O", 0.356, 0.1657, 0.964], ["O", 0.4941, 0.586, 0.8209], ["Mg", 0.1549, 0.7095, 0.8165], ["O", 0.1574, 0.3046, 0.6319], ["Si", 0.1795, 0.1976, 0.7689], ["O", 0.4845, 0.9964, 0.6322], ["O", 0.4844, 0.4008, 0.8979], ["O", 0.0072, 0.1085, 0.7789], ["O", 0.4505, 0.7719, 0.7805], ["O", 0.4249, 0.9333, 0.7357], ["O", 0.4861, 0.0053, 0.965], ["O", 0.8625, 0.3624, 0.6787], ["O", 0.9781, 0.6423, 0.6861], ["O", 0.3039, 0.8231, 0.8868], ["Si", 0.8194, 0.9939, 0.9521], ["Si", 0.3512, 0.0154, 0.9513], ["Mg", 0.7921, 0.8096, 0.8913], ["O", 0.6066, 0.0857, 0.6927], ["Si", 0.535, 0.4585, 0.8184], ["O", 0.7567, 0.964, 0.7459], ["Si", 0.3401, 0.8559, 0.6463], ["O", 0.822, 0.5654, 0.7504], ["Mg", 0.0951, 0.7204, 0.8992], ["O", 0.9958, 0.5244, 0.6329], ["O", 0.3259, 0.5146, 0.8687], ["O", 0.5743, 0.9901, 0.8914], ["O", 0.9708, 0.498, 0.9657], ["O", 0.5426, 0.6441, 0.7418], ["O", 0.9268, 0.4435, 0.8529], ["O", 0.1341, 0.4987, 0.6756], ["O", 0.7909, 0.6208, 0.6337], ["Mg", 0.8639, 0.5815, 0.837], ["O", 0.7893, 0.9759, 0.8639], ["O", 0.1987, 0.8756, 0.9626], ["Si", 0.0096, 0.8512, 0.8582], ["O", 0.8368, 0.2159, 0.8967], ["O", 0.8914, 0.8298, 0.7643], ["O", 0.3272, 0.8633, 0.681], ["O", 0.353, 0.0911, 0.7037], ["Mg", 0.8199, 0.8342, 0.6683], ["O", 0.1947, 0.8448, 0.6319], ["Si", 0.2323, 0.5274, 0.9403], ["O", 0.5059, 0.4957, 0.9655], ["Si", 0.7501, 0.051, 0.8905], ["O", 0.5103, 0.756, 0.6959], ["O", 0.7834, 0.9256, 0.8047], ["O", 0.8681, 0.5295, 0.9152], ["Si", 0.6434, 0.4697, 0.6454], ["O", 0.578, 0.6901, 0.8858], ["O", 0.1971, 0.1974, 0.6779], ["Mg", 0.6852, 0.2186, 0.6598], ["O", 0.2564, 0.1058, 0.7796], ["O", 0.7924, 0.9677, 0.9176], ["O", 0.6562, 0.3364, 0.6281], ["O", 0.6626, 0.3217, 0.7859], ["O", 0.6845, 0.3685, 0.962], ["O", 0.3425, 0.7068, 0.6347], ["Si", 0.9517, 0.7185, 0.7659], ["O", 0.164, 0.1776, 0.7323], ["Mg", 0.9453, 0.0698, 0.8311], ["Si", 0.842, 0.5138, 0.9494], ["Si", 0.0691, 0.1041, 0.7033], ["O", 0.681, 0.8507, 0.9659], ["O", 0.5788, 0.4918, 0.7836], ["O", 0.8297, 0.1832, 0.6338], ["Si", 0.5524, 0.6353, 0.7072], ["O", 0.0027, 0.8529, 0.8939], ["O", 0.262, 0.3639, 0.7795], ["O", 0.5008, 0.8452, 0.8355], ["Mg", 0.9479, 0.4135, 0.895], ["O", 0.7058, 0.837, 0.6341], ["O", 0.9689, 0.9999, 0.9634], ["O", 0.1454, 0.5223, 0.8169], ["O", 0.3648, 0.5272, 0.9237], ["O", 0.322, 0.1731, 0.63], ["O", 0.5102, 0.485, 0.6313], ["Mg", 0.4264, 0.3038, 0.703], ["O", 0.8352, 0.7579, 0.8495], ["O", 0.1004, 0.7928, 0.7464], ["O", 0.8393, 0.6536, 0.9641], ["O", 0.7872, 0.2398, 0.7503], ["O", 0.9442, 0.1432, 0.6954], ["O", 0.9714, 0.6709, 0.798], ["Mg", 0.2627, 0.4197, 0.8303], ["Si", 0.1806, 0.1693, 0.6438], ["Mg", 0.2886, 0.9537, 0.7629], ["O", 0.7106, 0.6711, 0.6944], ["Mg", 0.4132, 0.7342, 0.8705], ["O", 0.0688, 0.7375, 0.8527], ["Si", 0.4418, 0.0069, 0.7045], ["Mg", 0.4865, 0.3531, 0.9396], ["Si", 0.7346, 0.2179, 0.783], ["Mg", 0.6629, 0.7917, 0.8353], ["Mg", 0.2942, 0.0849, 0.8231]]}, "structure_after_r2scan": {"lattice_angstrom": [[9.228, 5.328, 0.0], [-9.228, 5.328, 0.0], [0.0, 0.0, 45.899]], "sites_fractional": [["Si", 0.9991, 0.503, 0.5976], ["Si", 0.1691, 0.8333, 0.5967], ["Si", 0.9995, 0.9993, 0.5965], ["Si", 0.1631, 0.329, 0.5965], ["Si", 0.3358, 0.6699, 0.597], ["Si", 0.3344, 0.1671, 0.5946], ["Si", 0.5018, 0.4983, 0.5975], ["Si", 0.6747, 0.8336, 0.6002], ["Si", 0.5009, 0.0004, 0.5958], ["Si", 0.6669, 0.336, 0.5948], ["Si", 0.8241, 0.6565, 0.5988], ["Si", 0.8317, 0.1685, 0.5995], ["C", 0.168, 0.6668, 0.5833], ["C", 0.3337, 0.0001, 0.5825], ["C", 0.1659, 0.1654, 0.582], ["C", 0.3327, 0.4993, 0.5856], ["C", 0.5045, 0.8339, 0.5842], ["C", 0.499, 0.3333, 0.582], ["C", 0.6654, 0.665, 0.5836], ["C", 0.835, 0.003, 0.5844], ["C", 0.6663, 0.1669, 0.5837], ["C", 0.8345, 0.5006, 0.5825], ["C", 0.9967, 0.8284, 0.5858], ["C", 0.9996, 0.3347, 0.5846], ["Si", 0.1668, 0.6665, 0.5422], ["Si", 0.3334, 0.9999, 0.5417], ["Si", 0.166, 0.1664, 0.5415], ["Si", 0.3334, 0.5002, 0.5427], ["Si", 0.5015, 0.8333, 0.5427], ["Si", 0.4999, 0.3336, 0.5416], ["Si", 0.6665, 0.6664, 0.5427], ["Si", 0.8334, 0.0007, 0.543], ["Si", 0.6667, 0.1663, 0.5423], ["Si", 0.8337, 0.5007, 0.542], ["Si", 0.9985, 0.8315, 0.5429], ["Si", 0.9995, 0.3333, 0.5428], ["C", 0.1667, 0.5, 0.5286], ["C", 0.3333, 0.8333, 0.5286], ["C", 0.1667, 1.0, 0.5286], ["C", 0.3333, 0.3333, 0.5286], ["C", 0.5, 0.6667, 0.5286], ["C", 0.5, 0.1667, 0.5286], ["C", 0.6667, 0.5, 0.5286], ["C", 0.8333, 0.8333, 0.5286], ["C", 0.6667, 1.0, 0.5286], ["C", 0.8333, 0.3333, 0.5286], ["C", 0.0, 0.6667, 0.5286], ["C", 0.0, 0.1667, 0.5286], ["Si", 0.1667, 0.5, 0.4873], ["Si", 0.3333, 0.8333, 0.4873], ["Si", 0.1667, 1.0, 0.4873], ["Si", 0.3333, 0.3333, 0.4873], ["Si", 0.5, 0.6667, 0.4873], ["Si", 0.5, 0.1667, 0.4873], ["Si", 0.6667, 0.5, 0.4873], ["Si", 0.8333, 0.8333, 0.4873], ["Si", 0.6667, 1.0, 0.4873], ["Si", 0.8333, 0.3333, 0.4873], ["Si", 0.0, 0.6667, 0.4873], ["Si", 0.0, 0.1667, 0.4873], ["C", 0.1667, 0.6667, 0.4736], ["C", 0.3333, 0.0, 0.4736], ["C", 0.1667, 0.1667, 0.4736], ["C", 0.3333, 0.5, 0.4736], ["C", 0.5, 0.8333, 0.4736], ["C", 0.5, 0.3333, 0.4736], ["C", 0.6667, 0.6667, 0.4736], ["C", 0.8333, 0.0, 0.4736], ["C", 0.6667, 0.1667, 0.4736], ["C", 0.8333, 0.5, 0.4736], ["C", 0.0, 0.8333, 0.4736], ["C", 0.0, 0.3333, 0.4736], ["Si", 0.1667, 0.6667, 0.4325], ["Si", 0.3333, 0.0, 0.4325], ["Si", 0.1667, 0.1667, 0.4325], ["Si", 0.3333, 0.5, 0.4325], ["Si", 0.5, 0.8333, 0.4325], ["Si", 0.5, 0.3333, 0.4325], ["Si", 0.6667, 0.6667, 0.4325], ["Si", 0.8333, 0.0, 0.4325], ["Si", 0.6667, 0.1667, 0.4325], ["Si", 0.8333, 0.5, 0.4325], ["Si", 0.0, 0.8333, 0.4325], ["Si", 0.0, 0.3333, 0.4325], ["C", 1.0, 0.5, 0.4189], ["C", 0.1667, 0.8333, 0.4189], ["C", 0.0, 0.0, 0.4189], ["C", 0.1667, 0.3333, 0.4189], ["C", 0.3333, 0.6667, 0.4189], ["C", 0.3333, 0.1667, 0.4189], ["C", 0.5, 0.5, 0.4189], ["C", 0.6667, 0.8333, 0.4189], ["C", 0.5, 1.0, 0.4189], ["C", 0.6667, 0.3333, 0.4189], ["C", 0.8333, 0.6667, 0.4189], ["C", 0.8333, 0.1667, 0.4189], ["Si", 1.0, 0.5, 0.3776], ["Si", 0.1667, 0.8333, 0.3776], ["Si", 0.0, 0.0, 0.3776], ["Si", 0.1667, 0.3333, 0.3776], ["Si", 0.3333, 0.6667, 0.3776], ["Si", 0.3333, 0.1667, 0.3776], ["Si", 0.5, 0.5, 0.3776], ["Si", 0.6667, 0.8333, 0.3776], ["Si", 0.5, 1.0, 0.3776], ["Si", 0.6667, 0.3333, 0.3776], ["Si", 0.8333, 0.6667, 0.3776], ["Si", 0.8333, 0.1667, 0.3776], ["C", 0.1667, 0.6667, 0.3639], ["C", 0.3333, 0.0, 0.3639], ["C", 0.1667, 0.1667, 0.3639], ["C", 0.3333, 0.5, 0.3639], ["C", 0.5, 0.8333, 0.3639], ["C", 0.5, 0.3333, 0.3639], ["C", 0.6667, 0.6667, 0.3639], ["C", 0.8333, 0.0, 0.3639], ["C", 0.6667, 0.1667, 0.3639], ["C", 0.8333, 0.5, 0.3639], ["C", 0.0, 0.8333, 0.3639], ["C", 0.0, 0.3333, 0.3639], ["H", 0.1667, 0.6667, 0.3406], ["H", 0.3333, 0.0, 0.3406], ["H", 0.1667, 0.1667, 0.3406], ["H", 0.3333, 0.5, 0.3406], ["H", 0.5, 0.8333, 0.3406], ["H", 0.5, 0.3333, 0.3406], ["H", 0.6667, 0.6667, 0.3406], ["H", 0.8333, 0.0, 0.3406], ["H", 0.6667, 0.1667, 0.3406], ["H", 0.8333, 0.5, 0.3406], ["H", 0.0, 0.8333, 0.3406], ["H", 0.0, 0.3333, 0.3406], ["Si", 0.9962, 0.5, 0.0013], ["Si", 0.1695, 0.8368, 0.9994], ["Si", 0.9953, 0.9989, 0.9993], ["Si", 0.1665, 0.3391, 0.9984], ["Si", 0.3292, 0.6619, 0.9985], ["Si", 0.3359, 0.168, 0.0008], ["Si", 0.502, 0.4992, 0.9997], ["Si", 0.6658, 0.8315, 0.0014], ["Si", 0.5, 0.0001, 0.0009], ["Si", 0.6701, 0.337, 0.9995], ["Si", 0.8329, 0.6644, 0.9997], ["Si", 0.832, 0.1631, 0.9999], ["C", 0.1662, 0.6681, 0.0129], ["C", 0.3334, 0.001, 0.0146], ["C", 0.1661, 0.1684, 0.0112], ["C", 0.3336, 0.5, 0.0134], ["C", 0.4967, 0.8306, 0.0128], ["C", 0.5014, 0.3318, 0.0138], ["C", 0.6679, 0.6665, 0.0137], ["C", 0.8326, 0.9994, 0.0151], ["C", 0.6676, 0.1677, 0.0128], ["C", 0.832, 0.5005, 0.0152], ["C", 0.0008, 0.8343, 0.0122], ["C", 0.9984, 0.3326, 0.0131], ["Si", 0.1667, 0.6672, 0.0544], ["Si", 0.3333, 0.0002, 0.0552], ["Si", 0.1665, 0.1673, 0.054], ["Si", 0.3332, 0.5001, 0.0544], ["Si", 0.4988, 0.8321, 0.0545], ["Si", 0.5005, 0.3328, 0.0548], ["Si", 0.6671, 0.6664, 0.0547], ["Si", 0.8334, 0.9999, 0.0553], ["Si", 0.667, 0.1672, 0.0545], ["Si", 0.8326, 0.4999, 0.0553], ["Si", 0.9999, 0.8333, 0.0542], ["Si", 0.9996, 0.3329, 0.0545], ["C", 0.1667, 0.5, 0.0685], ["C", 0.3333, 0.8333, 0.0685], ["C", 0.1667, 1.0, 0.0685], ["C", 0.3333, 0.3333, 0.0685], ["C", 0.5, 0.6667, 0.0685], ["C", 0.5, 0.1667, 0.0685], ["C", 0.6667, 0.5, 0.0685], ["C", 0.8333, 0.8333, 0.0685], ["C", 0.6667, 1.0, 0.0685], ["C", 0.8333, 0.3333, 0.0685], ["C", 0.0, 0.6667, 0.0685], ["C", 0.0, 0.1667, 0.0685], ["Si", 0.1667, 0.5, 0.1097], ["Si", 0.3333, 0.8333, 0.1097], ["Si", 0.1667, 1.0, 0.1097], ["Si", 0.3333, 0.3333, 0.1097], ["Si", 0.5, 0.6667, 0.1097], ["Si", 0.5, 0.1667, 0.1097], ["Si", 0.6667, 0.5, 0.1097], ["Si", 0.8333, 0.8333, 0.1097], ["Si", 0.6667, 1.0, 0.1097], ["Si", 0.8333, 0.3333, 0.1097], ["Si", 0.0, 0.6667, 0.1097], ["Si", 0.0, 0.1667, 0.1097], ["C", 0.1667, 0.6667, 0.1235], ["C", 0.3333, 0.0, 0.1235], ["C", 0.1667, 0.1667, 0.1235], ["C", 0.3333, 0.5, 0.1235], ["C", 0.5, 0.8333, 0.1235], ["C", 0.5, 0.3333, 0.1235], ["C", 0.6667, 0.6667, 0.1235], ["C", 0.8333, 0.0, 0.1235], ["C", 0.6667, 0.1667, 0.1235], ["C", 0.8333, 0.5, 0.1235], ["C", 0.0, 0.8333, 0.1235], ["C", 0.0, 0.3333, 0.1235], ["Si", 0.1667, 0.6667, 0.1646], ["Si", 0.3333, 0.0, 0.1646], ["Si", 0.1667, 0.1667, 0.1646], ["Si", 0.3333, 0.5, 0.1646], ["Si", 0.5, 0.8333, 0.1646], ["Si", 0.5, 0.3333, 0.1646], ["Si", 0.6667, 0.6667, 0.1646], ["Si", 0.8333, 0.0, 0.1646], ["Si", 0.6667, 0.1667, 0.1646], ["Si", 0.8333, 0.5, 0.1646], ["Si", 0.0, 0.8333, 0.1646], ["Si", 0.0, 0.3333, 0.1646], ["C", 1.0, 0.5, 0.1782], ["C", 0.1667, 0.8333, 0.1782], ["C", 0.0, 0.0, 0.1782], ["C", 0.1667, 0.3333, 0.1782], ["C", 0.3333, 0.6667, 0.1782], ["C", 0.3333, 0.1667, 0.1782], ["C", 0.5, 0.5, 0.1782], ["C", 0.6667, 0.8333, 0.1782], ["C", 0.5, 1.0, 0.1782], ["C", 0.6667, 0.3333, 0.1782], ["C", 0.8333, 0.6667, 0.1782], ["C", 0.8333, 0.1667, 0.1782], ["Si", 1.0, 0.5, 0.2194], ["Si", 0.1667, 0.8333, 0.2194], ["Si", 0.0, 0.0, 0.2194], ["Si", 0.1667, 0.3333, 0.2194], ["Si", 0.3333, 0.6667, 0.2194], ["Si", 0.3333, 0.1667, 0.2194], ["Si", 0.5, 0.5, 0.2194], ["Si", 0.6667, 0.8333, 0.2194], ["Si", 0.5, 1.0, 0.2194], ["Si", 0.6667, 0.3333, 0.2194], ["Si", 0.8333, 0.6667, 0.2194], ["Si", 0.8333, 0.1667, 0.2194], ["C", 0.1667, 0.6667, 0.2332], ["C", 0.3333, 0.0, 0.2332], ["C", 0.1667, 0.1667, 0.2332], ["C", 0.3333, 0.5, 0.2332], ["C", 0.5, 0.8333, 0.2332], ["C", 0.5, 0.3333, 0.2332], ["C", 0.6667, 0.6667, 0.2332], ["C", 0.8333, 0.0, 0.2332], ["C", 0.6667, 0.1667, 0.2332], ["C", 0.8333, 0.5, 0.2332], ["C", 0.0, 0.8333, 0.2332], ["C", 0.0, 0.3333, 0.2332], ["H", 0.1667, 0.6667, 0.2565], ["H", 0.3333, 0.0, 0.2565], ["H", 0.1667, 0.1667, 0.2565], ["H", 0.3333, 0.5, 0.2565], ["H", 0.5, 0.8333, 0.2565], ["H", 0.5, 0.3333, 0.2565], ["H", 0.6667, 0.6667, 0.2565], ["H", 0.8333, 0.0, 0.2565], ["H", 0.6667, 0.1667, 0.2565], ["H", 0.8333, 0.5, 0.2565], ["H", 0.0, 0.8333, 0.2565], ["H", 0.0, 0.3333, 0.2565], ["Si", 0.4054, 0.9598, 0.8877], ["O", 0.5908, 0.014, 0.7919], ["O", 0.9783, 0.9114, 0.6949], ["O", 0.3727, 0.0321, 0.9169], ["O", 0.3075, 0.6427, 0.9629], ["O", 0.3104, 0.8559, 0.8019], ["Si", 0.8429, 0.9138, 0.772], ["Mg", 0.104, 0.8281, 0.7053], ["O", 0.1648, 0.3589, 0.9627], ["Mg", 0.7417, 0.4308, 0.7074], ["Mg", 0.9773, 0.2741, 0.6652], ["O", 0.8521, 0.2257, 0.808], ["O", 0.6436, 0.4222, 0.8397], ["Si", 0.6473, 0.3846, 0.7628], ["O", 0.4084, 0.0587, 0.8609], ["O", 0.3927, 0.4404, 0.6931], ["O", 0.5634, 0.3171, 0.733], ["Mg", 0.5385, 0.7895, 0.7399], ["Mg", 0.7655, 0.0879, 0.7205], ["O", 0.825, 0.1352, 0.9642], ["Si", 0.4285, 0.5015, 0.891], ["O", 0.5817, 0.3416, 0.6762], ["Mg", 0.4305, 0.5305, 0.7749], ["Si", 0.4656, 0.8506, 0.8019], ["Mg", 0.4975, 0.267, 0.8647], ["Si", 0.9847, 0.3425, 0.8292], ["O", 0.0499, 0.2429, 0.8412], ["Si", 0.9967, 0.5209, 0.6688], ["O", 0.0779, 0.9653, 0.8383], ["O", 0.1211, 0.5125, 0.9166], ["O", 0.027, 0.0153, 0.6327], ["Mg", 0.3294, 0.5747, 0.674], ["O", 0.3772, 0.269, 0.8293], ["O", 0.3467, 0.1565, 0.9635], ["O", 0.4828, 0.5453, 0.8202], ["Mg", 0.1395, 0.6681, 0.8157], ["O", 0.1549, 0.2976, 0.633], ["Si", 0.1707, 0.1588, 0.7683], ["O", 0.4854, 0.9906, 0.6324], ["O", 0.4644, 0.3702, 0.8958], ["O", 0.9991, 0.0668, 0.7787], ["O", 0.4492, 0.7282, 0.7785], ["O", 0.4275, 0.8974, 0.7354], ["O", 0.4845, 0.0038, 0.9653], ["O", 0.8513, 0.369, 0.6795], ["O", 0.9928, 0.6524, 0.6836], ["O", 0.2861, 0.7906, 0.8876], ["Si", 0.8182, 0.9876, 0.9517], ["Si", 0.3472, 0.0075, 0.9511], ["Mg", 0.7841, 0.7881, 0.8909], ["O", 0.5995, 0.0734, 0.6934], ["Si", 0.5222, 0.4171, 0.8183], ["O", 0.7516, 0.9277, 0.745], ["Si", 0.3432, 0.8446, 0.6456], ["O", 0.8065, 0.5186, 0.749], ["Mg", 0.0775, 0.6904, 0.8987], ["O", 0.9965, 0.5183, 0.6325], ["O", 0.3147, 0.4959, 0.8676], ["O", 0.5534, 0.947, 0.8909], ["O", 0.9783, 0.4995, 0.966], ["O", 0.5515, 0.6008, 0.7386], ["O", 0.9182, 0.4099, 0.8523], ["O", 0.1235, 0.4831, 0.6757], ["O", 0.7928, 0.6261, 0.6348], ["Mg", 0.8508, 0.545, 0.8364], ["O", 0.7772, 0.949, 0.8636], ["O", 0.1979, 0.8679, 0.9633], ["Si", 0.9953, 0.8177, 0.8571], ["O", 0.8008, 0.1881, 0.8954], ["O", 0.8733, 0.7833, 0.7637], ["O", 0.3402, 0.8376, 0.6801], ["O", 0.3216, 0.0335, 0.7066], ["Mg", 0.8167, 0.7972, 0.6637], ["O", 0.1992, 0.8399, 0.6322], ["Si", 0.2255, 0.5027, 0.9404], ["O", 0.5102, 0.489, 0.9658], ["Si", 0.7329, 0.0232, 0.8895], ["O", 0.5095, 0.719, 0.6947], ["O", 0.7727, 0.8872, 0.8039], ["O", 0.8706, 0.5161, 0.9155], ["Si", 0.6364, 0.4751, 0.652], ["O", 0.5677, 0.664, 0.8865], ["O", 0.1854, 0.1668, 0.6784], ["Mg", 0.6678, 0.2101, 0.6595], ["O", 0.2493, 0.068, 0.7787], ["O", 0.7898, 0.9558, 0.9173], ["O", 0.6647, 0.3519, 0.6298], ["O", 0.6578, 0.2834, 0.7876], ["O", 0.695, 0.36, 0.9634], ["O", 0.3413, 0.6952, 0.6337], ["Si", 0.9369, 0.6744, 0.7648], ["O", 0.1525, 0.1424, 0.7318], ["Mg", 0.9321, 0.0389, 0.83], ["Si", 0.8424, 0.5042, 0.9498], ["Si", 0.0512, 0.0813, 0.703], ["O", 0.6803, 0.8463, 0.9661], ["O", 0.5674, 0.4477, 0.7834], ["O", 0.8245, 0.1821, 0.6345], ["Si", 0.5357, 0.5865, 0.704], ["O", 0.9924, 0.8272, 0.8927], ["O", 0.2542, 0.3255, 0.7785], ["O", 0.4903, 0.805, 0.8339], ["Mg", 0.9352, 0.3838, 0.8949], ["O", 0.7019, 0.8345, 0.6342], ["O", 0.9673, 0.9942, 0.9636], ["O", 0.1291, 0.4809, 0.815], ["O", 0.3495, 0.4835, 0.9231], ["O", 0.3191, 0.1674, 0.6305], ["O", 0.508, 0.486, 0.6332], ["Mg", 0.3987, 0.2552, 0.7039], ["O", 0.82, 0.7229, 0.8494], ["O", 0.0879, 0.7566, 0.7461], ["O", 0.8401, 0.6458, 0.964], ["O", 0.783, 0.2074, 0.7513], ["O", 0.9392, 0.138, 0.6965], ["O", 0.9548, 0.6264, 0.7969], ["Mg", 0.2543, 0.391, 0.8294], ["Si", 0.1757, 0.1598, 0.6439], ["Mg", 0.2812, 0.9145, 0.7617], ["O", 0.6756, 0.6001, 0.6827], ["Mg", 0.4088, 0.7165, 0.8707], ["O", 0.0543, 0.7036, 0.8519], ["Si", 0.4344, 0.9728, 0.7048], ["Mg", 0.4189, 0.3439, 0.938], ["Si", 0.7252, 0.1756, 0.7837], ["Mg", 0.6507, 0.7523, 0.8341], ["Mg", 0.2802, 0.0486, 0.8226]]}, "definitions": "The barrier for holes is the channel's valence edge less the insulator's, and that for electrons is the insulator's conduction edge less the channel's. By our own rule, the glass's valence edge passes over one filled level for every 20 anions, which in oxides usually puts it 0.2 to 0.7 eV under the highest, and with nitrogen can put it further. Its conduction edge passes over up to as many empty levels that are spread over fewer than ten atoms.", "notes_on_the_results": {"known_limit": "Against 12 measured cases on GaN and SiC, ten of this method's conduction edges were within about 0.8 eV, as often high as low. MgO's was about 3 eV too low, and that of an oxide of Al and Ti 1.5 eV too high. So a change in the barrier for electrons between insulators was no better than predicting none. "}, "run_times": ["r²SCAN and HSE06 on the channel's crystal (8 atoms): 8 s on 16 vCPUs (Intel Xeon).", "melt, quench and vibrations of the glass with PET-MAD, 6 runs (120 atoms): 3,242 to 4,259 s each on 4 vCPUs (AMD EPYC).", "r²SCAN relaxation of the glass in the DFT code, 6 runs (120 atoms): 161 to 710 s each on 16 vCPUs (Intel Xeon).", "levels of the glass in the DFT code, once with HSE06 and twice with dielectric-dependent PBE0, 6 runs (120 atoms): 285 to 844 s each on 16 vCPUs (AMD EPYC, Intel Xeon).", "melt and quench of the insulator on the channel with PET-MAD, 10 runs (295 atoms): 718 to 3,267 s each on 16 vCPUs (AMD EPYC, Intel Xeon).", "r²SCAN relaxation of the stack in the DFT code, 10 runs (391 atoms): 131 to 776 s each on 16 vCPUs (AMD EPYC, Intel Xeon)."]}